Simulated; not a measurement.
{"formula": "Cu2GeO3", "space_group": "Cc", "property": "second-order optical susceptibility", "method": {"name": "r²SCAN perturbation theory to third order, for the electrons at low frequency with the ions held", "program": "The DFT code, with our own scripts for the figures over directions", "known_error": "The error of these figures isn't known, since our tests against measurement counted no such run."}, "notes": ["The response has local fields but no excitons, and keeps r²SCAN's own gap, which is about 0.4 eV on its k-mesh, though a mesh can miss the band edges.", "Copper's filled 3d levels lie too high in r²SCAN, which often makes the gap far too narrow, so the electrons' response may be several times too large.", "A direction in square brackets is a lattice vector's.", "The remaining notes are on the crystal's structure and ground state.", "r²SCAN binds monovalent Cu in oxides too weakly against divalent Cu and the metal, by about 0.1 eV for each Cu atom in our test against measurement. So it makes Cu₂O unstable against CuO and Cu, though the real one is stable.", "r²SCAN puts Cu's and Ag's filled d levels too high, so such a compound's gap is typically 0.8 to 1.5 eV too narrow, and can close."], "caution": "Some of these results are doubtful; see the notes after them.", "structure": {"cell": {"a": 5.486, "b": 10.647, "c": 5.364, "beta": 107.81}, "sites": [["Cu", "4a", 0, 0.1282, 0], ["Cu", "4a", 0.1721, 0.197, 0.6086], ["Ge", "4a", 0.556, 0.0827, 0.4561], ["O", "4a", 0.1832, 0.4618, 0.2957], ["O", "4a", 0.2072, 0.2769, 0.9268], ["O", "4a", 0.2228, 0.0807, 0.3657]], "relaxed_in": "r²SCAN", "starting_structure": "a calculated one from the Open Quantum Materials Database"}, "values": {"powder_d_pm_per_V": null, "largest_d_with_pump_and_harmonic_polarised_alike_pm_per_V": null}, "ground_state": {"method": "r²SCAN", "program": "dft", "energy_above_hull_meV_per_atom": 182, "magnetic_order": "none"}, "notes_on_the_results": {"notes": ["This run failed a check, so its figures are only in these notes, as calculated, and aren't given as values. In r²SCAN the least direct gap is only 0.47 eV, under our limit of 0.7 eV, below which a response of third order depends strongly on the gap, and may not be converged.", "d = χ⁽²⁾/2 in pm/V, with x along a, y along b and z normal to both: d₃₃ = −297, d₁₁ = +203, d₁₃ = −67.7, d₁₂ = +48.0, d₃₂ = −16.3, d₃₁ = +0.65, and symmetry gives the rest.", "Kurtz and Perry's root mean square over orientations, as for a powder, is 161 pm/V. With the pump and its harmonic polarised alike, d reaches 316 pm/V, along [102].", "The electrons' refractive index at low frequency is 2.330 for light polarised along b; 2.403 at θ = 34° from z and φ = 180° from x; 2.519 at θ = 56° from z and φ = 0° from x (x lies along a, and z is normal to a and b). Miller's ratio, the powder's d over the cube of the mean susceptibility of 4.85, is 1.415 pm/V. The run bounds its own numerical error at 0.02 pm/V in an entry of d.", "The remaining notes are on the crystal's structure and ground state.", "The crystal's relaxation moved far from the starting structure.", "Another structure of this formula, one built by analogy in space group P2_12_12_1, lies 12 meV per atom below the crystal."]}, "run_times": {"this_property": ["r²SCAN DFPT Raman tensors and χ⁽²⁾ with their ground state (12 atoms, 5×5×5 k-mesh, 10×10×10 k-mesh for the density and further k-points of its own for the field's response): 19 min on 16 vCPUs (AMD EPYC)."]}}